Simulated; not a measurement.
{"formula": "TbNiAl", "space_group": "P-62m", "property": "optical response and colour of a metal", "method": {"name": "r²SCAN", "program": "our DFT code", "known_error": "In our tests on 21 metals, its reflectance near 633 nm missed the measured one by 4 percentage points in the median, but by 19 to 28 in copper, TiN and AuAl₂, and in an earlier test by 38 in VN."}, "notes": ["The spectrum is that of independent particles, without local fields or spin–orbit coupling. The free electrons' damping isn't calculated, but taken as 0.1 eV. The transitions between bands are smeared by 0.1 eV, and their lifetimes, which would smooth peaks and dips, are left out.", "A reflectance is a flat surface's at normal incidence, and the colour is that of its mirror reflection in daylight. They and ε are means over polarisations. The film is free-standing and has that mean ε, and the sunlight is AM1.5G. The sphere is far smaller than the wavelength, and a value for a range is a mean over photon energy. The dip is the lowest clear local minimum from 390 to 750 nm, and its place is only rough.", "The 4f electrons of Tb are held in the core, so every transition from or to them is missing.", "The lowest plasmon is taken as the first energy at which ε₁ rises through zero with an ε₂ under 2, or under 5 if that zero is sharp. The strongest peak of energy loss can lie far higher. Over 8 eV ε₁ often grazes zero, so the plasmon can be many eV wide, and another zero could have counted. Its energy hasn't been tested against measurement.", "The remaining notes are on the crystal's structure and ground state.", "A real form can lie above another if it is made at high pressure or temperature. DFT can also misrank two forms, as r²SCAN puts rutile above anatase, and hcp Co above bcc.", "Tb is calculated as trivalent, with its 4f electrons held in the core, so their moment and levels are left out. Its PAW file is pslibrary's, regenerated with an added f projector that was set by agreement with VASP."], "caution": "The crystal's structure or ground state is in some doubt; see the notes after the results.", "values": {"unscreened_plasma_energy_of_free_electrons_eV": 3.55, "least_unscreened_plasma_energy_over_polarisations_eV": 2.81, "polarisation_of_plasmon_and_onset": "along c", "lowest_plasmon_eV": 14.77, "interband_onset_eV": null, "reflectance_percent": {"450 nm": 54, "550 nm": 55, "633 nm": 52, "650 nm": 52}, "permittivity_at_633_nm": {"ε1": 2.6, "ε2": 20}, "dip_in_reflectance": {"wavelength_nm": 740, "reflectance_percent": 51}, "interband_ε2": {"0.5 eV": 64, "0.75 eV": 54, "1 eV": 39, "1.25 eV": 25, "1.5 eV": 16, "2 eV": 20, "3 eV": 14, "5 eV": 6.9}, "colour_CIELAB": {"L*": 79, "a*": -3, "b*": 0, "C*": 3}, "sunlight_absorbed_by_an_opaque_piece_percent": 41, "daylight_through_a_10_nm_film_percent": 21, "width_of_hyperbolic_range_eV": 0.0, "absorption_of_a_small_sphere_in_water_um2_per_um3": {"400 to 700 nm": 15, "700 to 1350 nm": 6.3}, "mean_interband_ε2_from_800_to_2500_nm": 39}, "structure": {"cell": {"a": 6.86, "c": 3.972}, "sites": [["Tb", "3f", 0.4173, 0, 0], ["Ni", "1a", 0, 0, 0], ["Ni", "2d", "1/3", "2/3", 0.5], ["Al", "3g", 0.7686, 0, 0.5]], "relaxed_in": "r²SCAN", "starting_structure": "a measured one from the Crystallography Open Database"}, "ground_state": {"method": "r²SCAN", "program": "our DFT code", "energy_above_hull_meV_per_atom": 6, "magnetic_order_without_4f_moments": "none"}, "notes_on_the_results": {"notes": ["The free electrons' plasma energy is 3.55 eV (2.8 across c and 4.7 along c). The plasmon is given for light polarised along c, where the crystal conducts best. That polarisation's ε₁ first rises through zero at 1.34 eV, but with an ε₂ of 17 that is too damped to count as a plasmon. The lowest zero that is sharp, or has little loss, is the plasmon at 14.77 eV.", "Up to 8 eV, the mean ε₂ of the transitions between bands has a local peak of 21 at 2.2 eV. For light polarised along c, the ε₂ of the transitions between bands is already over 1 at 0.3 eV, the lowest energy that is looked at, so no onset is given. A clear window, in which it stays under 1 just above the plasmon, is looked for only where the plasmon lies under 5 eV.", "At 633 nm, depending on the polarisation, it reflects 51% across c and 54% along c, a contrast of 3 points.", "The absorption of a small sphere of it in water has no strong, clear peak between 0.5 and 5 eV, but rises to 77 μm² per μm³ by 5 eV. The sphere's plasmon needs ε₁ near −3.5 and a small ε₂.", "From 1.35 eV to 1.73 eV, ε₁ is negative for one polarisation and positive for another, and that is the widest of several such stretches. But to count as hyperbolic it has to be larger in size than ε₂ in both, and no such range is 0.05 eV wide. Within that stretch it comes nearest at 1.55 eV, where ε is −7.6 + 16i across c and 7.0 + 14i along c.", "The remaining notes are on the crystal's structure and ground state.", "The crystal lies 6 meV per atom above another structure of this formula, one built by analogy with a form of TbNiGa, in space group Pnma."]}, "run_times": {"this_property": ["Our DFT code, r²SCAN single point with independent-particle optics (9 atoms, 539 k-points, 78 empty bands): 15 min on 4 vCPUs (AMD EPYC)."]}}